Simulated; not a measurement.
{"material": "amorphous SiO₂/largely crystalline HfO₂ with an oxide layer of 75% B and 25% Ti", "family": "dipole layers between amorphous silica and largely crystalline hafnia", "design": {"dopant": "B", "codopant": "Ti", "share": 25}, "added_cations_1e14_per_cm2": {"B": 5.44, "Ti": 1.81}, "method": "Learned potentials made this structure. NEP89 quenched the two films, and PET-MAD relaxed them, and then, with every mass set to 25 u, melted the middle of the stack at 5000 K, held it at 3200 K for 4.5 ps, cooled it to 1400 K in 9 ps and then to 100 K, and relaxed it. r²SCAN at 500 eV (PAW, Γ point, dipole correction) then relaxed it for up to 12 steps, towards 0.12 eV/Å. Atoms tagged 0 stayed where the potentials put them, and those tagged 2 moved as one body. The undoped stacks' and crystalline oxides' values were calculated beforehand in the DFT code, with the same PAW files. A threshold shift is the vacuum step of a blank, which is the same stack with a layer of HfO₂, less this stack's.", "check_against_measurements": "This method missed its check: for six elements, differences between mean shifts were 0.32 V off, where 0.25 was allowed and predicting no change gives 0.44. That supports a large change's direction, and not its size. The other quantities are unchecked. No measured shift was compared for B. Measured with Ti alone, in other stacks: about +0.25 V for 1 nm of its oxide (Maeng et al., Applied Physics Letters 96, 082905, 2010).", "limits": "There is no silicon channel, gate metal or fixed charge, and the layer was put at the interface by hand. The potentials have no explicit long-range electrostatics. PET-MAD's energies favour large dipoles more than r²SCAN's do, so it probably exaggerates differences between layers. The slab's free faces can set its gap. The melt's height is fixed by an assumed volume for each oxide, which the added thickness mostly repeats.", "note": "This is one small glass. Its step scatters from glass to glass by 0.6 to 1.2 V, depending on the layer, so only the mean of many is a prediction. A state's shares are as the DFT code divides it among the atoms, and another division would give other shares.", "zero_of_the_shifts": "The blank only adds HfO₂ to HfO₂, which should shift nothing, yet its vacuum step lies 0.26 ± 0.05 V from that of the stack with no layer, for an unknown cause. So the zero of these shifts is unsure by about that much, and those from the blank were mostly more negative than the measured ones. This layer's mean shift is negative from the blank and positive from the stack with no layer, so the calculation doesn't show which way it moves a threshold.", "threshold_shift_of_all_cells_V": {"mean": -0.088, "standard_error": 0.072, "cells": 128, "mean_from_the_stack_with_no_layer": 0.177}, "r2SCAN": {"vacuum_step_hafnia_less_silica_eV": -0.63, "slab_gap_eV": 3.221, "highest_filled_state_shares": {"O": 0.96, "Si": 0.0, "Hf": 0.04, "B": 0.0, "Ti": 0.0}, "lowest_empty_state_shares": {"O": 0.19, "Si": 0.01, "Hf": 0.01, "B": 0.01, "Ti": 0.78}, "threshold_shift_V": -0.144, "largest_force_left_eV_per_angstrom": 0.08, "dopants": {"B": {"effective_coordination_number": 2.95, "oxygen_bond_angstrom": 1.38, "share_of_its_oxygens_on_Si": 0.0, "share_of_its_oxygens_on_Hf": 0.71}, "Ti": {"effective_coordination_number": 4.28, "oxygen_bond_angstrom": 1.848, "share_of_its_oxygens_on_Si": 0.67, "share_of_its_oxygens_on_Hf": 0.33}}, "Si_O_Si_bridges": 44, "oxygens_on_one_Si": 8, "O_O_bonds": 0}, "structure_from_the_learned_potentials": {"cell_angstrom": [10.5, 10.5, 29.0], "elements": "O O O O O O Si O O O O Si O Si O O O O O O Si Si O O O Si O O Si Si O O Si O O O Si Si O O O Si O Si O Si O O O O O Si Si Si O O Si Si O Si O Si O Si O O O Si O O O Si O O O Hf O O O Hf Hf Hf O O O Hf Hf O O O O O O O O O O O Hf O O Hf O Hf O Hf O O Hf Hf O O Hf O O Hf Hf Hf O O O O O Hf Hf Hf O O O O O O Hf O O O Hf Hf O O Hf Hf O O O B B O O O O O O B B Ti B O O O O B O Ti O", "tags": "100011010110110101000100011010111101001101001011100110001101101100100010121122221211212212122221111112212112212121122112222121111212211211122212111111111111111111111", "positions_angstrom": [[0.017, 5.538, 12.582], [0.661, 9.747, 8.268], [6.392, 0.08, 6.003], [7.056, 6.276, 7.893], [9.363, 0.886, 11.987], [6.584, 4.432, 9.772], [3.548, 4.322, 8.515], [1.348, 0.308, 12.673], [1.014, 5.761, 5.645], [1.775, 9.173, 10.66], [6.001, 8.056, 12.794], [2.032, 4.522, 5.944], [3.941, 6.732, 11.855], [6.431, 9.234, 10.005], [0.21, 8.219, 6.15], [8.605, 2.056, 9.542], [8.786, 9.761, 6.993], [3.589, 5.366, 9.725], [6.623, 9.384, 8.417], [3.448, 2.837, 9.162], [7.683, 5.137, 8.824], [4.564, 8.206, 11.955], [4.848, 4.446, 7.545], [6.923, 8.059, 6.067], [3.56, 4.6, 5.292], [10.311, 6.041, 9.596], [4.932, 4.265, 11.772], [0.083, 6.417, 8.056], [1.557, 10.271, 9.512], [8.781, 2.547, 8.017], [7.366, 8.029, 10.583], [2.424, 4.612, 12.034], [1.864, 9.301, 12.278], [3.44, 9.136, 12.665], [0.452, 0.403, 5.89], [0.509, 2.887, 12.121], [10.4, 6.648, 6.446], [6.131, 1.59, 6.57], [0.61, 4.721, 10.14], [8.804, 7.579, 12.697], [1.228, 3.154, 5.495], [0.859, 4.417, 11.735], [7.602, 1.926, 7.13], [0.953, 1.858, 6.456], [0.068, 7.248, 10.635], [5.069, 4.354, 5.939], [8.748, 5.753, 9.842], [4.932, 8.815, 10.49], [7.244, 3.02, 11.889], [2.431, 1.623, 7.065], [10.278, 2.245, 7.51], [0.42, 1.308, 11.768], [7.127, 0.121, 16.225], [3.51, 1.493, 8.258], [5.62, 2.829, 5.618], [5.017, 1.381, 7.724], [7.329, 7.337, 12.061], [6.497, 4.367, 11.404], [8.871, 6.285, 5.96], [3.72, 5.234, 11.336], [0.842, 1.062, 10.211], [7.275, 6.494, 6.301], [7.055, 5.74, 12.063], [10.313, 7.133, 12.244], [2.263, 4.556, 7.556], [8.531, 4.134, 7.885], [6.798, 0.148, 10.725], [10.399, 9.663, 6.822], [6.222, 5.468, 5.546], [3.064, 0.186, 9.067], [0.905, 8.141, 12.9], [7.186, 9.444, 6.882], [2.382, 2.13, 17.665], [4.114, 10.212, 23.696], [9.028, 6.629, 15.607], [9.391, 7.188, 19.394], [9.35, 2.566, 21.694], [7.61, 7.772, 23.65], [7.616, 10.215, 23.698], [5.861, 3.813, 23.278], [2.321, 5.472, 19.483], [7.613, 1.155, 22.173], [7.832, 1.1, 19.905], [7.538, 3.919, 20.178], [4.112, 2.519, 23.645], [9.176, 8.423, 16.53], [4.116, 6.399, 22.172], [9.363, 0.035, 21.884], [0.983, 3.889, 19.782], [4.111, 4.962, 23.704], [9.36, 2.556, 18.006], [2.356, 2.559, 21.693], [0.616, 4.959, 23.708], [9.358, 7.813, 21.693], [5.865, 0.036, 21.881], [6.204, 4.091, 15.886], [1.899, 5.367, 17.63], [4.068, 4.956, 15.208], [2.36, 2.282, 19.601], [7.585, 6.706, 20.154], [0.528, 1.246, 19.978], [5.866, 9.064, 23.27], [5.859, 2.563, 21.69], [0.418, 5.664, 16.365], [7.611, 4.964, 23.708], [9.4, 3.695, 19.755], [7.779, 7.454, 17.741], [0.606, 2.517, 23.649], [9.36, 3.814, 23.283], [5.897, 0.736, 19.318], [5.865, 5.284, 21.888], [5.743, 2.706, 18.303], [7.613, 6.402, 22.178], [4.287, 6.302, 19.988], [4.045, 1.123, 20.033], [2.367, 9.061, 23.271], [0.617, 6.396, 22.176], [9.503, 0.512, 18.849], [4.004, 9.946, 15.411], [2.372, 7.808, 21.686], [7.606, 2.521, 23.651], [4.12, 7.77, 23.644], [9.364, 5.287, 21.896], [5.894, 7.465, 19.184], [4.113, 1.15, 22.171], [7.701, 5.564, 16.817], [0.657, 6.508, 20.096], [6.19, 9.362, 19.413], [9.57, 9.1, 18.9], [0.622, 7.767, 23.643], [4.106, 1.813, 15.628], [2.365, 5.281, 21.886], [9.364, 9.066, 23.276], [1.777, 5.712, 14.967], [3.629, 3.864, 19.666], [0.614, 10.208, 23.701], [5.054, 8.248, 15.689], [5.674, 4.264, 19.682], [0.261, 9.371, 15.557], [2.361, 0.033, 21.882], [0.612, 1.149, 22.175], [2.362, 3.813, 23.278], [4.828, 7.907, 17.532], [5.866, 7.812, 21.686], [9.206, 5.28, 18.469], [9.848, 3.086, 16.804], [5.38, 5.156, 15.49], [6.997, 1.517, 15.407], [6.094, 6.334, 15.528], [0.084, 7.34, 17.455], [6.173, 5.47, 18.228], [7.006, 9.168, 15.527], [0.539, 2.716, 16.263], [1.404, 1.737, 16.825], [3.428, 0.622, 15.53], [5.644, 2.323, 16.414], [0.91, 10.357, 16.099], [9.28, 4.182, 16.216], [0.594, 0.533, 17.281], [3.589, 7.235, 14.849], [5.9, 0.454, 17.28], [3.117, 5.985, 14.994], [1.984, 0.74, 15.639], [7.922, 1.514, 11.102], [8.533, 10.486, 17.012]]}, "structure_after_r2SCAN": {"cell_angstrom": [10.5, 10.5, 29.0], "elements": "O O O O O O Si O O O O Si O Si O O O O O O Si Si O O O Si O O Si Si O O Si O O O Si Si O O O Si O Si O Si O O O O O Si Si Si O O Si Si O Si O Si O Si O O O Si O O O Si O O O Hf O O O Hf Hf Hf O O O Hf Hf O O O O O O O O O O O Hf O O Hf O Hf O Hf O O Hf Hf O O Hf O O Hf Hf Hf O O O O O Hf Hf Hf O O O O O O Hf O O O Hf Hf O O Hf Hf O O O B B O O O O O O B B Ti B O O O O B O Ti O", "tags": "100011010110110101000100011010111101001101001011100110001101101100100010121122221211212212122221111112212112212121122112222121111212211211122212111111111111111111111", "positions_angstrom": [[0.1, 5.526, 12.601], [0.661, 9.747, 8.268], [6.392, 0.08, 6.003], [7.056, 6.276, 7.893], [9.397, 0.911, 12.003], [6.594, 4.428, 9.77], [3.548, 4.322, 8.515], [1.389, 0.318, 12.663], [1.014, 5.761, 5.645], [1.812, 9.17, 10.676], [6.141, 8.14, 12.81], [2.032, 4.522, 5.944], [4.073, 6.748, 11.879], [6.475, 9.27, 10.017], [0.21, 8.219, 6.15], [8.633, 2.08, 9.552], [8.786, 9.761, 6.993], [3.628, 5.388, 9.711], [6.623, 9.384, 8.417], [3.448, 2.837, 9.162], [7.683, 5.137, 8.824], [4.648, 8.238, 12.028], [4.848, 4.446, 7.545], [6.923, 8.059, 6.067], [3.56, 4.6, 5.292], [10.318, 6.038, 9.598], [4.966, 4.269, 11.755], [0.083, 6.417, 8.056], [1.565, 10.257, 9.519], [8.781, 2.547, 8.017], [7.453, 8.088, 10.571], [2.469, 4.649, 11.981], [1.917, 9.312, 12.298], [3.485, 9.141, 12.706], [0.452, 0.403, 5.89], [0.579, 2.889, 12.108], [10.4, 6.648, 6.446], [6.131, 1.59, 6.57], [0.607, 4.71, 10.128], [8.874, 7.558, 12.693], [1.228, 3.154, 5.495], [0.913, 4.417, 11.715], [7.602, 1.926, 7.13], [0.953, 1.858, 6.456], [0.107, 7.231, 10.645], [5.069, 4.354, 5.939], [8.75, 5.766, 9.836], [4.998, 8.848, 10.554], [7.304, 3.069, 11.91], [2.431, 1.623, 7.065], [10.278, 2.245, 7.51], [0.456, 1.312, 11.766], [8.225, 0.226, 16.031], [3.51, 1.493, 8.258], [5.62, 2.829, 5.618], [5.017, 1.381, 7.724], [7.414, 7.368, 12.031], [6.528, 4.388, 11.402], [8.871, 6.285, 5.96], [3.78, 5.27, 11.328], [0.845, 1.047, 10.206], [7.275, 6.494, 6.301], [7.07, 5.786, 12.023], [10.383, 7.115, 12.262], [2.263, 4.556, 7.556], [8.531, 4.134, 7.885], [6.839, 0.197, 10.708], [10.399, 9.663, 6.822], [6.222, 5.468, 5.546], [3.064, 0.186, 9.067], [0.96, 8.141, 12.908], [7.186, 9.444, 6.882], [3.544, 2.265, 17.452], [5.337, 10.284, 23.486], [10.191, 6.777, 15.422], [10.612, 7.327, 19.184], [10.573, 2.638, 21.485], [8.833, 7.844, 23.441], [8.839, 10.287, 23.489], [7.084, 3.885, 23.069], [3.541, 5.559, 19.286], [8.836, 1.227, 21.964], [9.012, 1.181, 19.724], [8.737, 4.024, 19.988], [5.335, 2.592, 23.436], [10.361, 8.572, 16.358], [5.339, 6.472, 21.963], [10.586, 0.108, 21.675], [2.209, 3.964, 19.579], [5.334, 5.035, 23.494], [10.494, 2.703, 17.868], [3.579, 2.631, 21.484], [1.84, 5.031, 23.498], [10.581, 7.885, 21.483], [7.088, 0.109, 21.672], [7.252, 4.251, 15.667], [3.091, 5.534, 17.445], [5.117, 5.108, 14.99], [3.568, 2.355, 19.394], [8.819, 6.795, 19.939], [1.762, 1.292, 19.77], [7.089, 9.137, 23.061], [7.082, 2.635, 21.481], [1.512, 5.731, 16.263], [8.834, 5.036, 23.498], [10.604, 3.903, 19.586], [8.944, 7.582, 17.538], [1.83, 2.589, 23.439], [10.583, 3.886, 23.073], [7.092, 0.84, 19.107], [7.088, 5.356, 21.679], [6.953, 2.822, 18.093], [8.836, 6.475, 21.969], [5.52, 6.372, 19.786], [5.245, 1.192, 19.825], [3.59, 9.134, 23.061], [1.84, 6.469, 21.966], [10.681, 0.654, 18.669], [5.062, 10.12, 15.18], [3.595, 7.881, 21.477], [8.829, 2.593, 23.441], [5.343, 7.842, 23.434], [10.588, 5.359, 21.686], [7.117, 7.587, 18.976], [5.336, 1.223, 21.961], [8.786, 5.733, 16.537], [1.852, 6.58, 19.89], [7.435, 9.474, 19.187], [10.76, 9.237, 18.662], [1.845, 7.84, 23.433], [5.24, 1.98, 15.396], [3.588, 5.353, 21.676], [10.587, 9.138, 23.066], [2.79, 5.765, 14.79], [4.839, 3.94, 19.446], [1.838, 10.28, 23.492], [6.081, 8.404, 15.503], [6.87, 4.386, 19.472], [1.43, 9.55, 15.358], [3.584, 0.105, 21.672], [1.835, 1.221, 21.966], [3.586, 3.885, 23.069], [6.017, 8.051, 17.359], [7.089, 7.884, 21.477], [10.468, 5.418, 18.222], [10.914, 3.246, 16.658], [6.428, 5.31, 15.267], [8.121, 1.647, 15.237], [7.145, 6.494, 15.281], [1.259, 7.481, 17.258], [7.376, 5.588, 18.017], [8.054, 9.304, 15.297], [1.664, 3.0, 16.147], [2.525, 1.962, 16.628], [4.522, 0.817, 15.296], [6.775, 2.469, 16.213], [2.035, 10.582, 15.861], [10.261, 4.262, 16.031], [1.689, 0.763, 17.029], [4.5, 7.385, 14.899], [6.994, 0.563, 17.077], [4.114, 6.102, 14.894], [3.08, 0.98, 15.386], [7.962, 1.549, 11.122], [9.628, 10.588, 16.829]]}, "run_times": ["melt and quench of 2 cells with the learned potential PET-MAD, 64 runs (165 atoms): 2,406 to 5,073 s each on 4 vCPUs (AMD EPYC, Intel Xeon).", "r²SCAN relaxation, 128 runs (165 atoms): 118 to 1,093 s each on 16 vCPUs (AMD EPYC, Intel Xeon).", "HSE06 single point, 4 runs (165 atoms): 463 to 652 s each on 16 vCPUs (AMD EPYC, Intel Xeon)."]}